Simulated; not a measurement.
{"formula": "Cu2CoF6", "space_group": "P-1", "property": "magnetic ordering temperature, exchange couplings and magnons", "method": {"name": "r²SCAN+U (U = 3 eV on Cu and 2.3 eV on Co) fit to collinear orders' energies, with a classical Monte Carlo", "program": "The DFT code and UppASD 6.0.2", "known_error": "On oxides and fluorides with a U it was mostly too low, and came within a quarter of the measured ordering temperature for 7 of 9 in our first test but only 1 of 11 in a second, where it gave 0.1 to 2 times the measured one, and it was far too high for a ferromagnetic iodide."}, "notes": ["These values belong to the calculated collinear order, which may well not be the real one, and another order would have others.", "The couplings are from the energies of collinear orders, with the relaxed crystal held. 23 runs were made, in cells of up to 72 atoms. The k-meshes have 18 to 30 points.", "The Curie–Weiss temperature is much rougher than an ordering temperature, and can have the wrong sign where couplings compete.", "With a U the couplings and magnons may still be too strong. Classical spins order too low, which can hide that in the temperature.", "An element's sites are numbered as they come in the structure.", "The remaining notes are on the crystal's structure and ground state.", "In our tests on five chlorides and bromides, the gap in r²SCAN with a U was up to 1.5 eV too narrow. We have tested no fluoride, whose gap may be several eV too narrow.", "r²SCAN+U can choose the wrong magnetic order, or give one to a crystal that really has none.", "Where Cu is beyond divalent, the gap and the moments can be false: r²SCAN with a U gave both to LaCuO₃, whose films are paramagnetic metals (Wang et al., arXiv:2504.07369, 2025).", "With a U, an order of the d orbitals can distort a crystal far more than it really does."], "caution": "The crystal's structure or ground state is in some doubt; see the notes after the results.", "structure": {"cell": {"a": 4.955, "b": 6.749, "c": 6.757, "alpha": 98.56, "beta": 102.58, "gamma": 103.27}, "sites": [["Cu", "2i", 0.1051, 0.0406, 0.2366], ["Cu", "2i", 0.3896, 0.7636, 0.9577], ["Co", "2i", 0.2541, 0.5975, 0.4043], ["F", "2i", 0.0709, 0.1859, 0.0105], ["F", "2i", 0.1398, 0.8609, 0.4148], ["F", "2i", 0.1653, 0.5813, 0.6971], ["F", "2i", 0.3347, 0.3022, 0.4174], ["F", "2i", 0.3563, 0.5848, 0.1372], ["F", "2i", 0.4268, 0.9913, 0.8136]], "relaxed_in": "r²SCAN+U (U = 3 eV on Cu and 2.3 eV on Co)", "starting_structure": "a calculated one from the Alexandria database"}, "values": {"neel_temperature_K": null}, "ground_state": {"method": "r²SCAN+U", "program": "dft", "energy_above_hull_meV_per_atom": 87, "magnetic_order": "antiferromagnetic", "kind_of_order_is_decided_in_this_method": false}, "notes_on_the_results": {"notes": ["Without a U, this fit gave KCuF₃ five times its measured temperature, so with spins on Cu none of the figures below is given as a value.", "They are fitted to E = −Σ J e·e over pairs of unit vectors, so a positive J favours parallel spins. There are 16 couplings, out to 4.0 Å, which take in those of longer bonds. Of the couplings, 8 are too small to tell from none, and taken as none. The fit misses the energies by 0.22 meV per spin, where those energies span 23 meV per spin. The spins are Cu1 1.0, Cu2 1.0 and Co 3.0 μB, by the orders' net moments.", "The chief couplings in meV, each with the first atom's number of such neighbours and how their spins lie: Cu2–Cu2 −6.2 (1 at 3.05 Å, parallel); Cu1–Cu1 −7.7 (1 at 3.06 Å, opposed); Cu2–Co −9.3 (1 at 3.52 Å, opposed), −3.6 (1 at 3.61 Å, opposed), −2.3 (1 at 3.65 Å, parallel); Cu1–Co −9.7 (1 at 3.53 Å, opposed), −3.4 (1 at 3.61 Å, opposed), −4.6 (1 at 3.64 Å, opposed).", "All of one atom's couplings add up to: Cu1 +25.4, Cu2 +4.42, Co +28.3 meV. In such a sum each counts as positive where it favours this order. In the model, parallel spins lie 23 meV per spin above this order, with the structure held.", "Cooled in UppASD, the model ends in a spiral or canted state, 1.1 meV per spin below this order. That gain is 10.4% of the cooled state's energy. In that state the Cu2–Cu2 pairs at 3.05 Å that are parallel in this order have a mean cosine of −0.53, and the Cu2–Co pairs at 3.65 Å that are parallel in this order have a mean cosine of −0.62.", "In a classical Monte Carlo (UppASD) the cooled state orders at 35 K, against 91 K in mean field. That state isn't the collinear order that was calculated. The Curie–Weiss temperature is −74 K for these classical spins.", "With the same couplings, quantum spins that all had one S would have mean-field and Curie–Weiss temperatures (S + 1)/S times as large as these classical ones. But the model's moments differ in size, and if the real spins do too, no such factor holds.", "The remaining notes are on the crystal's structure and ground state.", "The crystal's structure is within 0.1 Å of space group C2/c.", "The crystal's relaxation began in space group C2/c with 18 atoms in the primitive cell, and didn't keep that symmetry.", "The magnetic order is undecided, since the lowest states are too close to rank with confidence."]}, "run_times": {"this_property": ["r²SCAN+U single point, 23 runs (spin-polarised): from 18 s (36 atoms, 30 k-points) to 92 s (72 atoms, 18 k-points) on 16 vCPUs (AMD EPYC), summing to 16 min.", "UppASD, classical Heisenberg Monte Carlo temperature scan with the model's ground state (12 spins and 28 couplings per cell, supercells of some thousands of spins): 27 s on 16 vCPUs (AMD EPYC).", "Together these used 4.4 vCPU-hours."]}}